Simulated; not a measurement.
{"series": "H in the O vacancy → the vacancy + H on a nearby anion, in a cell of charge +1, at the vacancy that O134 leaves in a stack of amorphous Al₂O₃ on amorphous InGa₃Zn₂O₈, and in stacks made from the same glass, by the channel's share of In among In and Ga", "what_changes": "the channel's share of In among In and Ga, and with it the glass's own bonds and built-in field, as it rearranged when its cations were replaced. So a change between members is partly an accident of this small cell, and needn't have the sign of the mean over a film", "about": "These values are gathered from the members' own records, and the series may have further members that aren't given here. A pair of members is compared in the methods that have both. The methods disagree on it if two put it in opposite orders, each by more than any stated margin, and it's otherwise too close to tell if one is within that margin. Signs are counted likewise. A percentage is null where the mean size is within the margin. Agreement between methods doesn't show that they're right.", "quantities": [{"quantity": "the barrier from the start, in eV", "methods_and_checks": ["Plane-wave PAW DFT, with waves that fade out about a cutoff of 510 eV and end at 561, the one k-point (¼, ¼, ¼) and 0.01 eV of Gaussian smearing. A learned potential proposed each route, and r²SCAN and HSE06 each relaxed its ends and its elastic band, unless a member's note says otherwise. The other hybrids are single points on HSE06's path, and the other functionals on r²SCAN's. Each member has its own lowest route, so the partner atoms can differ, as well as what the series changes. A route has a start and an end. Each is this route's own local minimum, with the reactants or the products side by side, and their lowest form can lie well under it. Against 10 measured activation energies of H₂'s reaction with dangling bonds and of the H's loss, with zero-point terms, HSE06 was 0.35 eV off on average (16% of their size). That missed our marks, but beat predicting no change between like cases. The others' mean misses were: HISS 0.36 eV (17%), r²SCAN 0.39 eV (18%). At the Si and Ge of a channel, its barriers counted from H₂ in the gas were on average 0.33 eV too low (21%), and its energies to free an H atom 0.48 eV too high (18%). Some of the measured barriers count from H₂ dissolved in the oxide, which could move that first error by 0.1 eV (6%) either way. Those are all in Si, SiGe, SiC or SiO₂, and no other material's, passivant's or step's energy was checked."], "members": [{"member": "25%: a vacancy of O, with amorphous InGa₃Zn₂O₈", "HSE06": 2.58, "HISS": 2.94, "r²SCAN": 2.6}, {"member": "50%: a vacancy of O, with amorphous InGaZnO₄", "note": "In HSE06 and r²SCAN an atom over 5 Å away moves by over 0.4 Å between the ends, so the energies may include a change in the stack itself. In r²SCAN another route's end, with the products placed otherwise, lies 0.07 eV under this one's, so the barrier from there is that much higher. The two paths differ in whether Al156–O210 and Zn47–O268 change, so some of the functionals' spread may come from that.", "HSE06": 1.56, "HISS": 1.6, "r²SCAN": 1.58}, {"member": "75%: a vacancy of O, with amorphous In₃GaZn₂O₈", "note": "The two paths differ in whether Zn44–O104 and Zn44–O264 change, so some of the functionals' spread may come from that.", "HSE06": 2.08, "HISS": 2.35, "r²SCAN": 2.08}], "agreement": {"margin": 0.05, "all methods": {"on_each_member's_sign": {"agree": 3, "disagree": 0}, "on_each_pair's_order": {"agree": 3, "disagree": 0}}, "HISS against HSE06": {"on_each_member's_sign": {"agree": 3, "disagree": 0}, "on_each_pair's_order": {"agree": 3, "disagree": 0}, "mean_difference": 0.223, "mean_absolute_difference_as_percent_of_the_mean_size": 10.8, "mean_absolute_difference_in_changes_between_members_as_percent_of_their_mean_size": 31.4}, "r²SCAN against HSE06": {"on_each_member's_sign": {"agree": 3, "disagree": 0}, "on_each_pair's_order": {"agree": 3, "disagree": 0}, "mean_difference": 0.0133, "mean_absolute_difference_as_percent_of_the_mean_size": 0.6, "mean_absolute_difference_in_changes_between_members_as_percent_of_their_mean_size": 2.0}}}, {"quantity": "the reverse barrier, in eV", "methods_and_checks": ["Plane-wave PAW DFT, with waves that fade out about a cutoff of 510 eV and end at 561, the one k-point (¼, ¼, ¼) and 0.01 eV of Gaussian smearing. A learned potential proposed each route, and r²SCAN and HSE06 each relaxed its ends and its elastic band, unless a member's note says otherwise. The other hybrids are single points on HSE06's path, and the other functionals on r²SCAN's. Each member has its own lowest route, so the partner atoms can differ, as well as what the series changes. A route has a start and an end. Each is this route's own local minimum, with the reactants or the products side by side, and their lowest form can lie well under it. Against 10 measured activation energies of H₂'s reaction with dangling bonds and of the H's loss, with zero-point terms, HSE06 was 0.35 eV off on average (16% of their size). That missed our marks, but beat predicting no change between like cases. The others' mean misses were: HISS 0.36 eV (17%), r²SCAN 0.39 eV (18%). At the Si and Ge of a channel, its barriers counted from H₂ in the gas were on average 0.33 eV too low (21%), and its energies to free an H atom 0.48 eV too high (18%). Some of the measured barriers count from H₂ dissolved in the oxide, which could move that first error by 0.1 eV (6%) either way. Those are all in Si, SiGe, SiC or SiO₂, and no other material's, passivant's or step's energy was checked."], "members": [{"member": "25%: a vacancy of O, with amorphous InGa₃Zn₂O₈", "HSE06": 0.26, "HISS": 0.33, "r²SCAN": 0.17}, {"member": "75%: a vacancy of O, with amorphous In₃GaZn₂O₈", "note": "The two paths differ in whether Zn44–O104 and Zn44–O264 change, so some of the functionals' spread may come from that.", "HSE06": 1.1, "HISS": 1.22, "r²SCAN": 0.9}], "agreement": {"margin": 0.05, "all methods": {"on_each_member's_sign": {"agree": 2, "disagree": 0}, "on_each_pair's_order": {"agree": 1, "disagree": 0}}, "HISS against HSE06": {"on_each_member's_sign": {"agree": 2, "disagree": 0}, "on_each_pair's_order": {"agree": 1, "disagree": 0}, "mean_difference": 0.095, "mean_absolute_difference_as_percent_of_the_mean_size": 14.0, "mean_absolute_difference_in_changes_between_members_as_percent_of_their_mean_size": 6.0}, "r²SCAN against HSE06": {"on_each_member's_sign": {"agree": 2, "disagree": 0}, "on_each_pair's_order": {"agree": 1, "disagree": 0}, "mean_difference": -0.145, "mean_absolute_difference_as_percent_of_the_mean_size": 21.3, "mean_absolute_difference_in_changes_between_members_as_percent_of_their_mean_size": 13.1}}}, {"quantity": "the reaction energy, in eV", "methods_and_checks": ["Plane-wave PAW DFT, with waves that fade out about a cutoff of 510 eV and end at 561, the one k-point (¼, ¼, ¼) and 0.01 eV of Gaussian smearing. A learned potential proposed each route, and r²SCAN and HSE06 each relaxed its ends and its elastic band, unless a member's note says otherwise. The other hybrids are single points on HSE06's path, and the other functionals on r²SCAN's. Each member has its own lowest route, so the partner atoms can differ, as well as what the series changes. A route has a start and an end. Each is this route's own local minimum, with the reactants or the products side by side, and their lowest form can lie well under it. Against 10 measured activation energies of H₂'s reaction with dangling bonds and of the H's loss, with zero-point terms, HSE06 was 0.35 eV off on average (16% of their size). That missed our marks, but beat predicting no change between like cases. The others' mean misses were: HISS 0.36 eV (17%), r²SCAN 0.39 eV (18%). At the Si and Ge of a channel, its barriers counted from H₂ in the gas were on average 0.33 eV too low (21%), and its energies to free an H atom 0.48 eV too high (18%). Some of the measured barriers count from H₂ dissolved in the oxide, which could move that first error by 0.1 eV (6%) either way. Those are all in Si, SiGe, SiC or SiO₂, and no other material's, passivant's or step's energy was checked."], "members": [{"member": "25%: a vacancy of O, with amorphous InGa₃Zn₂O₈", "HSE06": 2.33, "HISS": 2.61, "r²SCAN": 2.43}, {"member": "75%: a vacancy of O, with amorphous In₃GaZn₂O₈", "note": "The two paths differ in whether Zn44–O104 and Zn44–O264 change, so some of the functionals' spread may come from that.", "HSE06": 0.98, "HISS": 1.12, "r²SCAN": 1.18}], "agreement": {"margin": 0.05, "all methods": {"on_each_member's_sign": {"agree": 2, "disagree": 0}, "on_each_pair's_order": {"agree": 1, "disagree": 0}}, "HISS against HSE06": {"on_each_member's_sign": {"agree": 2, "disagree": 0}, "on_each_pair's_order": {"agree": 1, "disagree": 0}, "mean_difference": 0.21, "mean_absolute_difference_as_percent_of_the_mean_size": 12.7, "mean_absolute_difference_in_changes_between_members_as_percent_of_their_mean_size": 10.4}, "r²SCAN against HSE06": {"on_each_member's_sign": {"agree": 2, "disagree": 0}, "on_each_pair's_order": {"agree": 1, "disagree": 0}, "mean_difference": 0.15, "mean_absolute_difference_as_percent_of_the_mean_size": 9.1, "mean_absolute_difference_in_changes_between_members_as_percent_of_their_mean_size": 7.4}}}]}